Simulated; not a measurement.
{"formula": "NiZrSe2", "space_group": "P2/m", "property": "plasma frequency and Fermi velocity", "method": {"name": "r²SCAN", "program": "The DFT code and BoltzTraP2 26.3.1", "known_error": "In our tests on 28 metals, its plasma frequencies missed the measured ones by 13% in the median and were mostly too high, most of all in the magnets Fe and FeSn, at 1.7 and 2.6 times the measured."}, "notes": ["BoltzTraP2 interpolated the bands from 2638 irreducible k-points. The sums over the Fermi surface are at 300 K, without spin–orbit coupling. The plasma frequency is Drude's, unscreened. All electrons are taken to have one mean free path λ, which isn't calculated. Correlations that make electrons heavier are left out."], "caution": "Some of these results are doubtful; see the notes after them.", "values": {"plasma_frequency_eV": 1.31, "rms_fermi_velocity_1e5_m_per_s": 3.38, "resistivity_times_mean_free_path_1e-16_ohm_m2": 103, "lowest_plasma_frequency_eV": 1.14, "highest_plasma_frequency_eV": 1.47, "resistivity_times_mean_free_path_along_best_axis_1e-16_ohm_m2": 86.8, "resistivity_times_mean_free_path_along_worst_axis_1e-16_ohm_m2": 128}, "structure": {"cell": {"a": 6.097, "b": 3.864, "c": 6.59, "beta": 91.28}, "sites": [["Ni", "2m", 0.3299, 0, 0.3442], ["Zr", "1a", 0, 0, 0], ["Zr", "1f", 0, 0.5, 0.5], ["Se", "2m", 0.2668, 0, 0.6855], ["Se", "2n", 0.2641, 0.5, 0.1629]], "relaxed_in": "r²SCAN", "starting_structure": "a calculated one from the Alexandria database"}, "ground_state": {"method": "r²SCAN", "program": "dft", "energy_above_hull_meV_per_atom": 97, "magnetic_order": "none"}, "notes_on_the_results": {"notes": ["The plasma frequency is 1.47 eV at 4° from [10−1], 1.30 along b and 1.14 at 8° from [101], with a root mean square of 1.31. On their own k-mesh, these sums have 0.11 states per eV and atom at the Fermi level.", "The resistivity times λ is 86.8 × 10⁻¹⁶ Ω m² at 5° from [10−1], 103 along b and 128 along [101], with a harmonic mean of 103.", "In this method it has few carriers, whose number rests on a slight overlap of the bands, so these figures are only rough."]}, "run_times": {"this_property": ["r²SCAN single point with band energies, 8 runs (8 atoms, 294 k-points): from 10 s (bands at 140 k-points) to 23 s (bands at 1,319 k-points) on 16 vCPUs (AMD EPYC), summing to 2.1 min.", "BoltzTraP2, band interpolation and Boltzmann transport, 4 runs (8 atoms, 5 bands): from 3 s (140 irreducible k-points) to 36 s (2,638 irreducible k-points) on 4 vCPUs (AMD EPYC), summing to 46 s.", "Together these used 37 vCPU-minutes."]}}